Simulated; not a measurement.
{"film": "amorphous InGaZnO₄", "defect": "an oxygen vacancy", "method": "Plane-wave PAW DFT in VASP 6.6.1, with the potentials In_d, Ga_d_GW, Zn, O and H, at 450 eV, in a periodic amorphous cell of about 72 metal atoms, made self-consistent at the one k-point (¼, ¼, ¼). Each run begins with a rough one in PBEsol, which in a charged cell gives a BRMIX warning, as it starts from neutral atoms. Every run is a single point at a structure that r²SCAN relaxed in our DFT code, in a cell that a learned potential had quenched. A defect's structure is a minimum from a search about one site. It needn't be the lowest there, nor its charge the stable one. The cell has one defect for about 100 O, and a uniform background cancels any charge. Its O are matched to the perfect film's by the least movement, which also names any vacant site, and a distance from the defect is from the nearest of that site and its H. r²SCAN and LAK are meta-GGAs, and HSE06 is a screened hybrid. A hyperfine coupling, as ESR or ENDOR sees it, is between the cell's one unpaired electron and a nucleus, with the atoms at rest, scalar relativity and no spin–orbit coupling. It has an isotropic (Fermi contact) part and a dipolar one, and its principal values include both. The core's polarisation is included for O, and left out for the metals. The nuclear g-factors are 5.586 for ¹H, −0.758 for ¹⁷O, 1.231 for ¹¹⁵In, 1.344 for ⁶⁹Ga and 0.350 for ⁶⁷Zn, from PySCF's table. An atom's spin is that within its own sphere, so the atoms' spins add up to less than one, and H's small sphere holds only about 37% of a neutral H atom's. The spread is the share of the atoms over which the spin lies, by the participation ratio of their spins' sizes. The pattern's standard deviation is that in field of all the ESR lines together, resolved splittings included, from the couplings of all the cell's In, Ga and H, taken as those isotopes, over all directions, at a g of 2 and in a much greater field. It isn't one line's width, and where one nucleus gives most of it, ESR may see separate lines. In, Ga and Zn count as bonded to O within 2.65, 2.35 and 2.5 Å, and to H within 2.45, 2.2 and 2.25, and H to O within 1.3.", "film's_making": "The film is modelled by 8 cubic, periodic and stoichiometric cells of 168 atoms, with no surface and no hydrogen of their own. A learned potential cooled each from a melt, at 10 K/ps from 1,900 to 700 K, at no pressure. r²SCAN relaxed the cells to zero pressure, though a cube keeps a shear stress of about 1 GPa, and aged them: it put a vacancy (neutral, and +2) or a proton at each O, or a hydride beside each metal atom, relaxed, undid that and relaxed again, and kept any form that was over 0.04 eV lower with no O–O or metal–metal bond. A wider search can still find lower ones. A sputtered or ALD film isn't made so, and its structure may differ.", "known_errors": "Such a form is almost never the stable one, and many sites have none. Of about 2,100, 99% lay over the mean of the two neighbouring charges in HSE06, and a neutral H atom by 1.7 to 3.2 eV. In eight small radicals in r²SCAN, each element's largest principal values were on average within 3% of those of PySCF with all electrons. In another, whose spin lies in a p orbital of O, r²SCAN's isotropic part there was 50% too large, and HSE06's 4%. At a Zn with spin in its d shell, the core's term that is left out can exceed the isotropic coupling. In six defects' cells in r²SCAN, four k-points moved the largest isotropic coupling by at most 3%, though in three the gap closed, so a larger cell, which wasn't tried, might not hold the electron so. LAK's and HSE06's values are at r²SCAN's structure, and would differ at their own. No second code has repeated a film.", "lab_check": "Against the largest principal values at ten nuclei, of interstitial Zn in ZnSe, H in CaF₂, muonium in MgO and the radicals ZnH, GaO and InO, HSE06's median miss was 5%, with eight within 30%, which passes our bars of 15% and three quarters. r²SCAN's was 5%, and LAK's 6%. But the only Ga and In among them, in GaO and InO, were 46 and 68% too small in HSE06, 30 and 44% in r²SCAN, and 10 and 12% in LAK. We found no measured coupling of a vacancy, or in a film.", "series": "Hyperfine couplings: oxygen vacancies in amorphous InGaZnO₄", "cell": {"name": "cell 2, site 164", "atoms_with_no_defect": "In24 Ga24 Zn24 O96", "side_Å": 12.93, "film's_density_g/cm³": 5.84}, "charge": "+1", "metals_about_the_vacant_site_in_the_perfect_film": "InGaZn", "atoms_within_4_Å_of_the_defect_or_described_below,_by_their_numbers_in_this_cell,_xyz_in_Å": "the vacant site: 0.00 0.00 0.00; Ga 29: -0.60 0.79 -1.57; Zn 66: 1.94 -0.77 -1.06; In 11: -1.35 -1.38 1.56; O 107: 0.21 -0.56 -2.54; O 149: -1.89 -1.95 -0.45; O 127: -0.66 0.24 2.74; O 87: 0.23 2.36 -1.99; O 99: 2.93 -0.59 0.85; O 154: -2.39 0.88 -1.98; Zn 67: 1.80 2.54 -0.84; O 109: 2.76 0.96 -1.45; O 74: -3.08 0.24 1.26; O 94: 0.16 -2.86 1.73; In 8: -1.95 1.80 2.10; O 159: 1.79 -2.62 -1.49; O 119: -2.17 2.87 0.26; O 80: 1.06 3.42 0.71; In 12: -3.55 -0.59 -0.73; Zn 53: 0.29 -2.57 -2.71; Zn 49: 2.85 0.16 2.63; In 6: -0.34 3.94 -3.12; In 4: 0.39 -0.01 -4.66", "about_this_form": ["In r²SCAN this form's highest filled level lies over the conduction edge or within 0.6 eV of it, so in a larger cell the band may take its electrons."], "electrons": "one more than O²⁻, OH⁻, H⁻ and H₂ need", "energy_over_the_mean_of_the_two_neighbouring_charges'_forms_in_HSE06_in_dft,_which_is_positive_if_this_form_is_never_the_stable_one_eV": 0.7, "spin's_spread": {"r²SCAN": 0.046, "LAK": 0.045, "HSE06": 0.037}, "atom_with_the_most_spin_in_its_sphere": {"r²SCAN": "Ga 29", "LAK": "Ga 29", "HSE06": "Ga 29"}, "nuclei,_which_are_any_H_and_the_atoms_with_the_most_spin_or_contact_density": [{"nucleus": "⁶⁹Ga of atom 29", "neighbours": "O at 1.83, 1.83 and 1.85 Å; nearest metal Zn at 3.03 Å", "from_the_defect_Å": 1.85, "in_the_perfect_film": "O at 1.84, 1.84, 1.84 and 1.85 Å; nearest metal Zn at 2.94 Å", "moved_from_there_Å": 0.1, "spin_in_s,_p_and_d": {"r²SCAN": "0.095 0.094 0.006", "LAK": "0.099 0.095 0.005", "HSE06": "0.100 0.098 0.008"}, "isotropic_coupling_MHz": {"r²SCAN": 1852, "LAK": 1941, "HSE06": 1921}, "principal_values_MHz": {"r²SCAN": [1791, 1792, 1972], "LAK": [1874, 1875, 2072], "HSE06": [1857, 1857, 2048]}}, {"nucleus": "¹⁷O of atom 107", "neighbours_(and_how_many_O_each_metal_has)": "Ga at 1.85 Å (3 O), Zn at 2.02 Å (4 O), In at 2.20 Å (5 O), Zn at 2.29 Å (4 O)", "from_the_defect_Å": 2.61, "in_the_perfect_film": "Ga at 1.84 Å (4 O), Zn at 1.95 Å (4 O), In at 2.07 Å (5 O)", "moved_from_there_Å": 0.54, "spin_in_s,_p_and_d": {"r²SCAN": "0.008 0.046 0.000", "LAK": "0.008 0.050 0.000", "HSE06": "0.009 0.046 0.000"}, "isotropic_coupling_MHz": {"r²SCAN": -76, "LAK": -77, "HSE06": -81}, "principal_values_MHz": {"r²SCAN": [-66, -67, -94], "LAK": [-68, -68, -96], "HSE06": [-71, -71, -101]}}, {"nucleus": "¹⁷O of atom 87", "neighbours_(and_how_many_O_each_metal_has)": "Ga at 1.83 Å (3 O), Zn at 1.96 Å (4 O), In at 2.02 Å (5 O)", "from_the_defect_Å": 3.1, "in_the_perfect_film": "Ga at 1.84 Å (4 O), Zn at 1.96 Å (4 O), In at 2.02 Å (5 O)", "moved_from_there_Å": 0.08, "spin_in_s,_p_and_d": {"r²SCAN": "0.006 0.025 0.000", "LAK": "0.006 0.028 0.000", "HSE06": "0.007 0.024 0.000"}, "isotropic_coupling_MHz": {"r²SCAN": -58.2, "LAK": -58.0, "HSE06": -62.8}, "principal_values_MHz": {"r²SCAN": [-52.9, -53.0, -68.6], "LAK": [-52.5, -52.6, -68.9], "HSE06": [-57.2, -57.6, -73.7]}}, {"nucleus": "¹¹⁵In of atom 6", "neighbours": "O at 2.02, 2.08, 2.13, 2.25 and 2.30 Å; nearest metal Zn at 2.98 Å", "from_the_defect_Å": 5.04, "in_the_perfect_film": "O at 2.02, 2.08, 2.13, 2.26 and 2.29 Å; nearest metal Zn at 3.02 Å", "moved_from_there_Å": 0.06, "spin_in_s,_p_and_d": {"r²SCAN": "0.009 0.004 0.001", "LAK": "0.008 0.004 0.001", "HSE06": "0.009 0.004 0.001"}, "isotropic_coupling_MHz": {"r²SCAN": 272, "LAK": 234, "HSE06": 258}, "principal_values_MHz": {"r²SCAN": [268, 268, 281], "LAK": [229, 229, 243], "HSE06": [253, 253, 267]}}, {"nucleus": "¹¹⁵In of atom 11", "neighbours": "O at 2.08, 2.12, 2.12, 2.16 and 2.39 Å; nearest metal Zn at 3.25 Å", "from_the_defect_Å": 2.48, "in_the_perfect_film": "O at 2.14, 2.18, 2.18, 2.19, 2.20 and 2.32 Å; nearest metal In at 3.24 Å", "moved_from_there_Å": 0.31, "spin_in_s,_p_and_d": {"r²SCAN": "0.008 0.003 0.001", "LAK": "0.007 0.002 0.002", "HSE06": "0.009 0.004 0.002"}, "isotropic_coupling_MHz": {"r²SCAN": 259, "LAK": 201, "HSE06": 256}, "principal_values_MHz": {"r²SCAN": [254, 254, 269], "LAK": [195, 196, 211], "HSE06": [250, 250, 268]}}, {"nucleus": "¹¹⁵In of atom 4", "neighbours": "O at 2.01, 2.11, 2.20, 2.22 and 2.30 Å; nearest metal Ga at 3.13 Å", "from_the_defect_Å": 4.67, "in_the_perfect_film": "O at 2.01, 2.07, 2.14, 2.24 and 2.28 Å; nearest metal Ga at 3.07 Å", "moved_from_there_Å": 0.08, "spin_in_s,_p_and_d": {"r²SCAN": "0.006 0.003 0.001", "LAK": "0.005 0.003 0.001", "HSE06": "0.006 0.003 0.001"}, "isotropic_coupling_MHz": {"r²SCAN": 177, "LAK": 153, "HSE06": 164}, "principal_values_MHz": {"r²SCAN": [173, 173, 184], "LAK": [148, 149, 161], "HSE06": [160, 160, 172]}}], "ESR_pattern's_standard_deviation_mT": {"whole": {"r²SCAN": 87.6, "LAK": 86.6, "HSE06": 88.6}, "without_the_nucleus_that_adds_most": {"r²SCAN": 46.8, "LAK": 38.5, "HSE06": 44.2}}, "run_times": ["r²SCAN single point with spin, and hyperfine couplings, in VASP (167 atoms): 3,095 s on 16 vCPUs (AMD EPYC).", "LAK single point with spin, and hyperfine couplings, in VASP (167 atoms): 1,883 s on 16 vCPUs (Intel Xeon).", "HSE06 single point with spin, and hyperfine couplings, in VASP (167 atoms): 4,848 s on 32 vCPUs (Intel Xeon)."]}